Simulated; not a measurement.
{"formula": "TiNbMo4", "space_group": "Cmmm", "property": "plasma frequency and Fermi velocity", "method": {"name": "r²SCAN", "program": "The DFT code and BoltzTraP2 26.3.1", "known_error": "In our tests on 28 metals, its plasma frequencies missed the measured ones by 13% in the median and were mostly too high, most of all in the magnets Fe and FeSn, at 1.7 and 2.6 times the measured."}, "notes": ["BoltzTraP2 interpolated the bands from 348 irreducible k-points. The sums over the Fermi surface are at 300 K, without spin–orbit coupling. The plasma frequency is Drude's, unscreened. All electrons are taken to have one mean free path λ, which isn't calculated. Correlations that make electrons heavier are left out."], "structure": {"cell": {"a": 4.473, "b": 9.609, "c": 4.469}, "sites": [["Ti", "2a", 0, 0, 0], ["Nb", "2c", 0.5, 0, 0.5], ["Mo", "4i", 0, 0.3268, 0], ["Mo", "4j", 0, 0.171, 0.5]], "relaxed_in": "r²SCAN", "starting_structure": "a calculated one from the Alexandria database"}, "values": {"plasma_frequency_eV": 6.32, "rms_fermi_velocity_1e5_m_per_s": 6.7, "resistivity_times_mean_free_path_1e-16_ohm_m2": 8.69, "lowest_plasma_frequency_eV": 5.06, "highest_plasma_frequency_eV": 6.88, "resistivity_times_mean_free_path_along_best_axis_1e-16_ohm_m2": 7.4, "resistivity_times_mean_free_path_along_worst_axis_1e-16_ohm_m2": 12.9}, "ground_state": {"method": "r²SCAN", "program": "dft", "energy_above_hull_meV_per_atom": 0, "magnetic_order": "none"}, "notes_on_the_results": {"notes": ["The plasma frequency is 6.88 eV along a, 6.84 along c and 5.06 along b, with a root mean square of 6.32. On their own k-mesh, these sums have 0.54 states per eV and atom at the Fermi level.", "The resistivity times λ is 7.40 × 10⁻¹⁶ Ω m² along a, 7.56 along c and 12.9 along b, with a harmonic mean of 8.69."]}, "run_times": {"this_property": ["r²SCAN single point with band energies, 2 runs (6 atoms, 504 k-points): 15 s (bands at 150 k-points) and 24 s (bands at 320 k-points) on 4 vCPUs (AMD EPYC).", "r²SCAN single point with band energies (6 atoms, 504 k-points, bands at 348 k-points): 9 s on 16 vCPUs (AMD EPYC).", "BoltzTraP2, band interpolation and Boltzmann transport, 2 runs (6 atoms, 7 bands): 14 s (150 irreducible k-points) and 15 s (348 irreducible k-points) on 4 vCPUs (AMD EPYC).", "Together these used 6.9 vCPU-minutes."]}}